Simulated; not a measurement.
{"formula": "SrCaSe2", "space_group": "P4/nmm", "property": "point defect", "of": {"defect": "interstitial Ca"}, "method": {"name": "HSE06 supercell at one k-point, with the atoms held where r²SCAN+rVV10 left them after a search in PBEsol, and corrected for its size", "program": "VASP 6.6.1, with our DFT code for the band gap and the permittivities, and pydefect 0.10.1 for the correction"}, "notes": ["Charges from +2 to −2 were calculated, in a supercell of 48 atoms whose images lie 9.6 Å apart. There, at one mean-value k-point, away from Γ, VASP relaxed eleven defect structures with PBEsol, and then, with r²SCAN+rVV10, the best at each charge that the defect held. A relaxation stops, often at its first step in the second functional, once it is predicted to gain under 4 meV more in the first or 8 meV in the second, and that gain is counted. One that runs out of steps may have up to 50 meV left. The size correction (after Kumagai and Oba) uses a static permittivity of 10.7 to 11.3 by axis.", "Only its likeliest places were calculated, so a lower one may have been missed. Only the nearest neighbours are listed, so longer bonds may be left out.", "The remaining notes are on the crystal's structure and ground state.", "The gap in r²SCAN+rVV10 is typically 20 to 30% too narrow, by our tests."], "caution": "Some of these results are doubtful; see the notes after them.", "values": {"host_band_gap_eV": 2.99, "stable_charges": [2, 1, 0], "further_charges_may_be_stable": true, "transition_levels": [{"charges": "+2/+1", "above_valence_band_eV": null, "below_conduction_band_eV": null}, {"charges": "+1/0", "above_valence_band_eV": null, "below_conduction_band_eV": null}]}, "structure": {"origin_choice": 2, "cell": {"a": 4.31, "c": 12.135}, "sites": [["Sr", "2c", 0.25, 0.25, 0.1284], ["Ca", "2c", 0.25, 0.25, 0.6216], ["Se", "2c", 0.25, 0.25, 0.3809], ["Se", "2c", 0.25, 0.25, 0.8688]], "relaxed_in": "r²SCAN+rVV10", "starting_structure": "a calculated one from the Open Quantum Materials Database"}, "ground_state": {"method": "r²SCAN+rVV10", "program": "our DFT code", "energy_above_hull_meV_per_atom": 20, "magnetic_order": "none"}, "notes_on_the_results": {"notes": ["VASP then ran HSE06 on three of the defect's structures and on the perfect cell, with the atoms held. Those are the states that were stable in r²SCAN or might become so, and the hybrid hasn't tested any other charge. The valence-band top is the perfect cell's highest level, moved by r²SCAN's step from its k-point to the true top, and the gap of 3.0 eV is HSE06's by our DFT code.", "A carrier is widely spread in the hybrid. In so small a cell its exchange with itself and the size correction then make its level too deep, so that isn't settled.", "As the Fermi level rises through the gap, the defect's charge goes from +2 to +1, then 0. (+2/+1) isn't settled, and came out 2.91 eV above the valence-band top and 0.09 eV below the conduction-band bottom. (+1/0) isn't settled: at a charge of 0, a further electron may well be held like the one before it, but this method can't show by how much. It isn't known whether the defect can turn negative.", "Counting from the valence-band top, the study from r²SCAN+rVV10's energies, in the same gap, has (+2/+1) at 2.93 eV; (+1/0) not settled.", "At a charge of +2, it has 4 Se at 2.67 Å and 4 Ca at 3.09 Å. At a charge of +1, with one unpaired electron and 41% of the atoms' spin on five Ca, it has 4 Se at 2.68 Å and 4 Ca at 3.08 Å.", "In HSE06 some of the charge is in a band at a charge of 0, so that state is left out.", "At a charge of +1 a carrier has a wide orbital, which in so small a cell gains up to 0.10 eV too much by exchange with itself, so it may be bound that much less.", "These further numbers aren't settled. A state at a charge of 0 isn't counted, since some of the charge is in a band. If it is counted, then by HSE06's own states, at +2, +1 and 0, (+1/0) lies 0.23 eV inside the conduction band. The energy of so spread an electron depends on the cell. At its one k-point, the perfect crystal's lowest empty level lies 0.54 eV above the conduction-band bottom, and the electron gains up to 0.10 eV by exchange with itself.", "HSE06 often makes so wide a gap too narrow, by a few tenths of an eV or, in the widest, by over 2 eV, so levels may lie further from one edge or both than is given, and one just inside the true gap may be missed.", "The remaining notes are on the crystal's structure and ground state.", "Another structure of this formula, one from Alexandria in space group R-3m, lies 10 meV per atom below the crystal."], "on_the_method": {"known_error": "This sort of defect wasn't checked systematically, but donors' levels deeper than 0.1 eV were 0.3 eV from measured ones on average, and anion vacancies' 0.5 eV."}}, "run_times": {"this_property": ["Our DFT code, r²SCAN single point, 2 runs (8 atoms): 6 s (50 k-points) and 8 s (243 k-points) on 4 vCPUs (AMD EPYC).", "Our DFT code, r²SCAN single point with band energies, 4 runs (8 atoms): from 6 s (50 k-points, bands at 5 k-points) to 13 s (50 k-points, bands at 40 k-points) on 4 vCPUs (AMD EPYC), summing to 35 s.", "Our DFT code, HSE06 single point with band energies (8 atoms, 50 k-points, bands at 2 k-points): 43 s on 16 vCPUs (AMD EPYC).", "Our DFT code, r²SCAN DFPT Γ-point phonons, permittivity and Born charges with their ground state (8 atoms, 100 k-points, further k-points of its own for the field's response): 31 s on 16 vCPUs (AMD EPYC).", "pydefect, finite-size charge corrections, 15 runs: 2 to 3 s each on 4 vCPUs, summing to 36 s.", "Its runs, timed or not, include those on the perfect crystal, and the semilocal search for the defect's structures."]}}